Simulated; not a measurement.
{"formula": "C11H13CuNO6", "space_group": "P2_1", "property": "band gap", "method": {"name": "HSE06, without phonons or spin–orbit coupling", "program": "dft", "known_error": "In our tests on nine magnetic oxides of copper, HSE06's gap was always wider than the measured one, by 1.4 eV on average."}, "notes": ["The least direct gap is taken within one spin.", "Excitations within a partly filled d shell can absorb light far below this gap.", "Coordinates of k are in the reciprocal axes of the conventional cell.", "The remaining notes are on the crystal's structure and ground state.", "r²SCAN binds monovalent Cu in oxides too weakly against divalent Cu and the metal, by about 0.1 eV for each Cu atom in our test against measurement. So it makes Cu₂O unstable against CuO and Cu, though the real one is stable.", "r²SCAN+rVV10 can choose the wrong magnetic order, or give one to a crystal that really has none."], "caution": "The crystal's structure or ground state is in some doubt; see the notes after the results.", "values": {"band_gap_eV": 3.61, "gap_type": "between opposite spins", "valence_top_at": "zone-boundary point k = (0.5, 0, −0.5)", "conduction_bottom_at": "Γ", "least_direct_gap_eV": 3.66, "least_direct_gap_at": "zone-boundary point k = (0, 0, 0.5)", "sizes_of_the_largest_moments_within_atomic_spheres_μB": {"Cu": 0.75}}, "structure": {"cell": {"a": 5.82, "b": 8.686, "c": 11.716, "beta": 93.78}, "sites": [["N", "2a", 0.1979, 0.0026, 0.259], ["H", "2a", -0.0054, 0.3767, 0.8695], ["H", "2a", 0.0069, 0.1378, 0.7734], ["H", "2a", 0.0049, 0.421, 0.3711], ["H", "2a", 0.0771, 0.6119, 0.0172], ["H", "2a", 0.2818, 0.7041, 0.2483], ["H", "2a", 0.2727, 0.0728, 0.0933], ["H", "2a", 0.3554, 0.2014, 0.2057], ["H", "2a", 0.3574, 0.9503, 0.2665], ["H", "2a", 0.325, 0.9896, 0.7332], ["H", "2a", 0.4337, 0.7679, 0.0604], ["H", "2a", 0.4473, 0.4571, 0.0813], ["H", "2a", 0.4993, 0.2208, 0.4876], ["H", "2a", 0.4312, 0.5771, 0.5806], ["Cu", "2a", 0.118, 0.0729, 0.4122], ["C", "2a", 0.0275, 0.8836, 0.2238], ["C", "2a", -0.0003, 0.7146, 0.8536], ["C", "2a", 0.0912, 0.7128, 0.398], ["C", "2a", 0.1038, 0.7241, 0.2692], ["C", "2a", 0.0712, 0.8221, 0.7739], ["C", "2a", 0.1332, 0.6955, 0.9557], ["C", "2a", 0.2178, 0.1255, 0.1719], ["C", "2a", 0.2045, 0.4222, 0.7301], ["C", "2a", 0.2711, 0.9086, 0.7968], ["C", "2a", 0.3315, 0.7822, 0.9803], ["C", "2a", 0.398, 0.8892, 0.9005], ["O", "2a", 0.0336, 0.1028, 0.5672], ["O", "2a", 0.0627, 0.3369, 0.3244], ["O", "2a", 0.193, 0.8091, 0.4615], ["O", "2a", 0.198, 0.5151, 0.6441], ["O", "2a", 0.3806, 0.3592, 0.7715], ["O", "2a", 0.4434, 0.1202, 0.4629]], "relaxed_in": "r²SCAN+rVV10", "starting_structure": "a measured one from the Crystallography Open Database"}, "ground_state": {"method": "r²SCAN+rVV10", "program": "dft", "energy_above_hull_meV_per_atom": 179, "band_gap_eV": 1.75, "magnetic_order": "ferromagnetic", "kind_of_order_is_decided_in_this_method": false}, "notes_on_the_results": {"notes": ["The valence top is in the majority spin, and the conduction bottom in the other.", "The remaining notes are on the crystal's structure and ground state.", "The magnetic order is undecided, since the lowest states are too close to rank with confidence.", "The gap depends on the order: in r²SCAN+rVV10 and on the same k-points, another state, with opposed spins and no net moment, has a gap that is 0.08 eV wider."]}, "run_times": {"this_property": ["HSE06 single point with band energies (64 atoms, 18 k-points, bands at 7 k-points, spin-polarised): 95 s on 32 vCPUs (AMD EPYC)."]}}